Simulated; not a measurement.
{"formula": "K2BaIrO5", "space_group": "Immm", "property": "effective masses", "method": {"name": "r²SCAN without spin–orbit coupling or phonons, as the bare bands' conductivity masses, averaged over each edge's carriers at 300 K", "program": "The DFT code and BoltzTraP2 26.3.1", "known_error": "We have no test on magnets or on bands as narrow as its holes', whose masses depend strongly on the functional, and whose real carriers often hop as small polarons."}, "notes": ["A carrier's mass is the harmonic mean over directions.", "The distance to the next band is the least at one k-point, among the states within 0.1 eV of the edge.", "Spin–orbit coupling on its heavy atoms can change the masses markedly.", "The moments are held in their order, which a real crystal may have lost at 300 K. Another order, even of nearly the same energy, can halve or double a heavy mass.", "Values are capped at 50 mₑ. A heavier mass is only rough, and the interpolation's noise can make it far too light.", "The remaining notes are on the crystal's structure and ground state.", "With spin–orbit coupling a gap in r²SCAN is usually too narrow, so it needn't be nearer the real one than the gap without.", "The magnetic orders were compared without spin–orbit coupling, which is strong on Ir, and can change which is lowest.", "r²SCAN can choose the wrong magnetic order, or give one to a crystal that really has none."], "caution": "Some of these results are doubtful; see the notes after them.", "structure": {"cell": {"a": 3.855, "b": 5.936, "c": 12.557}, "sites": [["K", "4i", 0, 0, 0.2807], ["Ba", "2b", 0, 0.5, 0.5], ["Ir", "2d", 0.5, 0, 0.5], ["O", "2c", 0.5, 0.5, 0], ["O", "8l", 0, 0.2673, 0.1076]], "relaxed_in": "r²SCAN", "starting_structure": "a calculated one from the Alexandria database"}, "values": {"electron_mass_mₑ": 2.8, "electron_masses_by_direction_mₑ": {"along a": 1.0, "along b": 8.3, "along c": "over 50"}, "electron_density_of_states_mass_mₑ": 8.8, "effective_density_of_conduction_states_at_300_K_per_cm3": 6.6e+20, "distance_to_the_next_conduction_band_of_its_spin_eV": 0.02, "hole_mass_mₑ": 4.6, "hole_masses_by_direction_mₑ": {"along b": 2.4, "along a": 5.0, "along c": 47}, "hole_density_of_states_mass_mₑ": 7.5, "effective_density_of_valence_states_at_300_K_per_cm3": 5.1e+20, "distance_to_the_next_valence_band_of_its_spin_eV": 0.15}, "ground_state": {"method": "r²SCAN", "program": "dft", "energy_above_hull_meV_per_atom": 0, "magnetic_order": "antiferromagnetic"}, "notes_on_the_results": {"notes": ["Electrons: 1.04 mₑ along a, 8.27 along b and 130 along c, with a harmonic mean of 2.76. Their density-of-states mass, with all bands and valleys, is 8.83 mₑ. At the edge's own wavevector, the next band of its spin lies 0.11 eV higher. Among the states within 0.1 eV of the edge, that vertical distance falls to about 0.02 eV.", "The gap of these bands, 0.67 eV, is well under HSE06's, 1.93, so their edges may be other states than the real ones, or have other shapes.", "The magnetic cell is twice as large as the crystal's primitive cell. That folds the bands, so the next band can be the same one, brought from another wavevector.", "The remaining notes are on the crystal's structure and ground state.", "Without a U, the gap in r²SCAN of a compound with moments on an open d shell can be several times too narrow."]}, "run_times": {"this_property": ["r²SCAN single point with band energies, 6 runs (18 atoms, 135 k-points, spin-polarised): from 21 s (bands at 2 k-points) to 66 s (bands at 320 k-points) on 16 vCPUs (Intel Xeon), summing to 4.6 min.", "BoltzTraP2, band interpolation and Boltzmann transport (18 atoms, 12 bands, 584 irreducible k-points): 6 s on 4 vCPUs (AMD EPYC).", "Together these used 73 vCPU-minutes."]}}